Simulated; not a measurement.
{"formula": "Ca3NbN3", "space_group": "Cmcm", "property": "lattice thermal conductivity", "of": {"temperature_K": 300}, "method": {"name": "the phonons' Boltzmann equation with three-phonon, four-phonon and isotope scattering, and wave-like tunnelling between branches, on forces from r²SCAN", "program": "The DFT code, phono3py 4.13 and FourPhonon 1.3, with our own scripts for the force constants", "known_error": "In our test of r²SCAN near 300 K on 44 crystals that are bonded in three dimensions, it lay typically 13% above single crystals' measured values and 50% above polycrystals', and one in ten was off by a factor of 2."}, "notes": ["The crystal is taken as perfectly ordered, and any mixing of its elements on one kind of site, as in a solid solution, would usually lower the conductivity, and greatly if their masses differ widely.", "The conductivity is a mean over directions, for the perfect lattice as it is at 0 K, whether or not that survives to this temperature.", "The force constants were fitted to the forces in 100 randomly displaced supercells, with Born charges found by perturbation theory with r²SCAN.", "The strongest bonds set the cubic forces' share, which says little of a loosely held atom.", "The carriers' medians are weighted by the heat that each mode carries, and that of the free path needn't be the product of the other two. These medians follow whichever modes still carry the heat, so more scattering can raise them.", "Branches are counted from the lowest at each wavevector.", "The phonons' mesh has 550 wavevectors, and a listed mode's share of the heat is that of all its equivalent wavevectors together. The modes nearest Γ also stand for the longer waves that the mesh misses, so their shares, and those of the lowest frequencies, depend on the mesh.", "Tunnelling between branches is in the conductivity, and is left out of the shares of the heat and of the medians.", "An element's sites are numbered in the order in which the structure lists them.", "Wavevectors q are in the reciprocal axes of the conventional cell."], "structure": {"cell": {"a": 8.756, "b": 10.628, "c": 5.134}, "sites": [["Ca", "4c", 0, 0.107, 0.25], ["Ca", "8g", 0.2201, 0.3885, 0.25], ["Nb", "4c", 0, 0.6915, 0.25], ["N", "4c", 0, 0.8739, 0.25], ["N", "8g", 0.2033, 0.6175, 0.25]], "relaxed_in": "r²SCAN", "starting_structure": "a calculated one from the Open Quantum Materials Database"}, "values": {"conductivity_W_per_m_K": 6.4, "conductivity_by_axis_W_per_m_K": {"a": 5.4, "b": 6.4, "c": 7.4}, "isotopically_pure_conductivity_W_per_m_K": 6.4, "conductivity_in_100_nm_grains_W_per_m_K": 4.2, "conductivity_by_axis_within_one_100_nm_grain_W_per_m_K": {"a": 3.8, "b": 4.1, "c": 4.8}, "frequency_below_which_heat_is_carried_in_100_nm_grains_cm-1": {"50%": 95, "90%": 258}, "percent_of_heat_by_the_lowest_three_branches_in_100_nm_grains": 48, "lattice_thermal_diffusivity_mm2_per_s": 3.2, "isochoric_heat_capacity_MJ_per_m3_K": 2.01, "heat_carriers": {"median_free_path_nm": 30, "median_speed_km_per_s": 3.6, "median_lifetime_ps": 7.3, "percent_of_heat_capacity_that_carries_half_the_heat": 0.91}, "frequency_below_which_heat_is_carried_cm-1": {"50%": 70, "90%": 204}, "percent_of_heat_by_frequency_cm-1": {"0 to 50": 33, "50 to 100": 36, "100 to 150": 14, "150 to 200": 6, "200 to 250": 3, "250 to 300": 3, "over 300": 4}, "percent_of_heat_by_branch": {"1": 26, "2": 27, "3": 8, "4": 17, "5": 3, "6": 2, "7 to 42": 18}, "modes_that_carry_the_most_heat": [{"branch": 2, "at": "q = (0, 0, 1/11)", "equivalent_wavevectors": 2, "frequency_cm-1": 24, "speed_km_per_s": 3.9, "lifetime_ps": 180, "percent_of_heat": 4.5}, {"branch": 1, "at": "q = (0, 0, 1/11)", "equivalent_wavevectors": 2, "frequency_cm-1": 24, "speed_km_per_s": 3.9, "lifetime_ps": 160, "percent_of_heat": 4.1}, {"branch": 1, "at": "q = (0, 1/5, 0)", "equivalent_wavevectors": 2, "frequency_cm-1": 25, "speed_km_per_s": 3.9, "lifetime_ps": 140, "percent_of_heat": 3.9}, {"branch": 1, "at": "q = (1/5, 0, 0)", "equivalent_wavevectors": 2, "frequency_cm-1": 30, "speed_km_per_s": 3.8, "lifetime_ps": 82, "percent_of_heat": 2.8}, {"branch": 2, "at": "q = (1/5, 1/5, 0)", "equivalent_wavevectors": 4, "frequency_cm-1": 38, "speed_km_per_s": 3.8, "lifetime_ps": 49, "percent_of_heat": 2.5}, {"branch": 2, "at": "q = (0, 1/5, 1/11)", "equivalent_wavevectors": 4, "frequency_cm-1": 35, "speed_km_per_s": 4.0, "lifetime_ps": 45, "percent_of_heat": 2.2}, {"branch": 2, "at": "q = (0, 1/5, 0)", "equivalent_wavevectors": 2, "frequency_cm-1": 26, "speed_km_per_s": 4.1, "lifetime_ps": 72, "percent_of_heat": 2.1}, {"branch": 4, "at": "q = (1/5, 1/5, 1/11)", "equivalent_wavevectors": 8, "frequency_cm-1": 77, "speed_km_per_s": 6.3, "lifetime_ps": 8.6, "percent_of_heat": 2.1}], "heat_capacity_weighted_anharmonic_linewidth_percent_of_frequency": 1.8, "cubic_forces_at_classical_thermal_displacements_percent_of_harmonic": 15, "four_phonon_percent_of_heat_carrying_phonons_scattering": 10, "tunnelling_percent_of_conductivity": 5}, "ground_state": {"method": "r²SCAN", "program": "dft", "energy_above_hull_meV_per_atom": 5, "magnetic_order": "none"}, "notes_on_the_results": {"notes": ["The conductivity would be 12% higher without four-phonon scattering, and 1% lower in the relaxation-time approximation.", "Our own correction for the longest sound waves, which phono3py's mesh samples poorly, gives 13% of the conductivity.", "The grains' walls are taken to scatter every phonon. The conductivity in grains includes 0.33 W/(m K) of tunnelling, which was calculated again with the walls' scattering added to the modes' widths. The values by axis within one grain include tunnelling.", "Tunnelling isn't calculated again for the mean values without four-phonon scattering and with one isotope of each element, but is held at 0.33 W/(m K).", "By the fitted force constants, the lowest optical mode at Γ is 35 cm⁻¹, with 73% of its kinetic energy on Ca (59% on Ca2 and 14% on Ca1) and 18% on N (15% on N2); and the lowest mode of the waves that double the cell, at q = (1/2, 1/2, 0), is 60 cm⁻¹, with 59% of its kinetic energy on Ca (41% on Ca2 and 18% on Ca1), 24% on Nb and 16% on N. Under 40 cm⁻¹ the fit can be off by tens of cm⁻¹, and can hide a weak instability. A mode can be low because its atoms are heavy, so these shares needn't show which atom is held most loosely.", "A separate calculation of its harmonic spectrum, by frozen waves, found no imaginary mode at its own wavevectors.", "The remaining notes are on the crystal's structure and ground state.", "At its size, the gap in r²SCAN is typically 20 to 40% too narrow, by our tests, and can be under half the real one."]}, "run_times": {"this_property": ["Drawing of randomly displaced supercells: 2 s on 4 vCPUs (AMD EPYC).", "r²SCAN single point, 92 runs: from 8 s (56 atoms, 6 k-points) to 23 s (70 atoms, 12 k-points) on 16 vCPUs, summing to 22 min.", "r²SCAN single point, 12 runs (42 atoms): from 19 s to 24 s (both of those: 2×2×2 k-mesh) on 4 vCPUs (AMD EPYC), summing to 4.3 min.", "r²SCAN DFPT permittivity and Born charges with their ground state (14 atoms, 90 k-points, 432-point k-mesh for the density and further k-points of its own for the field's response): 2.9 min on 16 vCPUs (AMD EPYC).", "phono3py and FourPhonon, phonon Boltzmann transport with three-phonon scattering and randomly sampled four-phonon processes, after a fit of force constants to given forces (14 atoms, 550 three-phonon q-points): 4.9 min on 16 vCPUs (AMD EPYC).", "Together these used 8.3 vCPU-hours."]}}